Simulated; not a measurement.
{"material": "Pt₂Ge on GaP(001)", "family": "semiconductors under one contact", "design": {"semiconductor": "GaP", "face": "(001)", "contact": "Pt2Ge"}, "name": "Pt₂Ge on GaP(001)", "semiconductor": "GaP", "semiconductor_face": "(001)", "contact": "Pt2Ge", "contact_structure": "Fe₂P type", "contact_space_group": "P-62m", "spin": "none, so any magnetic order is left out", "terminating_element": null, "segregated_element": null, "method": "Periodic cells of alternating semiconductor and contact, each with two interfaces and its own orientation of the contact, which takes the strain. The learned potential PET-MAD chose each cell's endings and arrangement. Our DFT code then relaxed all but the semiconductor's middle in r²SCAN (PAW, 480 eV). A barrier joins r²SCAN's Fermi level to the bulk's HSE06 band edges through the electrostatic potential in that middle, with spin–orbit coupling in the valence edge. It and the interface energy are means of the cell's two interfaces. The interface energy is against the bulk semiconductor and the strained contact, whose strain energy is the learned potential's, at the chemical potentials given, which are in the middle of any range that is left free, and against the pure element for any added atoms. That with no reservoir has each cell at the potentials that favour it least, of those that the two crystals allow. A relaxation has settled once its forces are under 0.12 eV/Å and the next step promises under 0.03 eV, or once they are under 0.35 eV/Å and two steps have gained under 0.03 eV.", "check_against_measurements": {"summary": "The calculated electron barriers were compared with 84 published values, for cleanly laid metals and a few silicides on 16 semiconductors, and their difference between two semiconductors under one contact was 0.42 eV off (root mean square), or 0.38 eV without two partly finished cases. Diamond, SiC, GaN and ZnO were then set aside, as their barriers had been 0.6 to 1.2 eV off in separate checks of changing the contact, and on the other eleven it was 0.30 eV off, against 0.58 eV for predicting none, with barriers that were 0.16 eV too low on average, and nearly 0.4 eV on ZnS, ZnTe and CdTe. The difference between two contacts on one III–V crystal was worse than predicting none, and so was that between two nitrides or other such compounds on Si or Ge. On Ge, counting a later comparison, six of the seven contacts that were calculated under 0.35 eV measure 0.49 to 0.60. The ordered alloys, InAs, GaSb, AlSb, AlP, BP, BAs, BeTe, CdSe, the polar faces of CdS, compound contacts on any of these but Si and Ge, hole barriers, interface energies and the effect of changing the face are unchecked.", "properties": {"electron barrier": {"bar": "missed, with an error in a change of 0.42 eV, against a bar of 0.40 and 1.50 for predicting no change, once two partly finished cases are counted", "least_change_taken_as_resolved": "0.45 eV"}}, "failed": {"a barrier's change between two contacts on one III–V crystal": "an error in a change of 0.22 eV, against a bar of 0.40 and 0.17 for predicting no change", "a barrier's change between two nitrides or other such compounds on Si or Ge": "an error in a change of 0.36 eV, against a bar of 0.40 and 0.26 for predicting no change"}}, "notes": ["every interface is clean and at 0 K; the search lets the outer 3 to 4 Å of each crystal mix, which for a reactive metal can take up most or all of the contact, as that may be only 11 Å thick", "the search is short and can miss the lowest arrangement, and the barriers have no image lowering or band bending", "the k-mesh is shifted to leave out the zone's centre, so states at a band's very edge aren't sampled; a negative barrier means that the Fermi level lies in the band, and its size is rough", "VASP supplied the band edges' small steps from the k-mesh to the true extrema, and the spin–orbit shift"], "caution": "Some of these results are doubtful; see the notes after them.", "electron_barrier_eV": 1.44, "hole_barrier_eV": 0.8, "hse06_band_gap_eV": 2.23, "interface_energy_J_per_m2": 0.5, "interface_energy_with_no_reservoir_J_per_m2": 0.86, "values_are": "means over the cells", "cells_without_a_result": 0, "barrier_standard_error_eV": 0.16, "barrier_standard_error_is": "from the difference between a cell's two interfaces", "chemical_potentials_against_the_elements_eV": {"Ga": -0.53, "P": -0.53, "Pt": -0.27, "Ge": -0.54}, "cells": [{"contact_face": "(11-20)", "contact_strains_percent": [1.8, -6.2], "area_angstrom2": 118.8, "formula": "Ga74Ge27P72Pt72", "electron_barrier_eV": 1.43, "hole_barrier_eV": 0.81, "interface_energy_J_per_m2": 0.47, "rough_electron_barriers_at_the_semiconductors_upper_and_lower_faces_from_the_field_in_its_middle_eV": [1.52, 1.34], "k_mesh": [4, 4, 1], "largest_force_eV_per_angstrom": 0.052, "relaxation_settled": true, "thickest_mixed_layer_angstrom": 2.9, "contact_atoms": 99, "contact_atoms_over_3.6_angstrom_from_the_semiconductors": 50, "structure_from_the_learned_potential": {"lattice_angstrom": [[7.707, 7.707, 0.0], [-7.707, 7.707, 0.0], [-3.476, 0.75, 38.21]], "species": ["Ge", "Ge", "Ge", "Ge", "Ge", "Ge", "Ge", "Ge", "Ge", "Pt", "Pt", "Pt", "Pt", "Pt", "Ga", "Pt", "Pt", "Pt", "Ga", "Pt", "Pt", "Ga", "Pt", "Pt", "Pt", "Ga", "Ga", "Ga", "Ga", "Pt", "Ga", "P", "P", "Pt", "Pt", "Ga", "P", "Pt", "P", "Pt", "P", "P", "P", "P", "Ga", "Ga", "Ga", "Ga", "Ga", "Ga", "Ga", "Ga", "P", "P", "P", "P", "P", "P", "P", "P", "Ga", "Ga", "Ga", "Ga", "Ga", "Ga", "Ga", "Ga", "P", "P", "P", "P", "P", "P", "P", "P", "Ga", "Ga", "Ga", "Ga", "Ga", "Ga", "Ga", "Ga", "P", "P", "P", "P", "P", "P", "P", "P", "Ga", "Ga", "Ga", "Ga", "Ga", "Ga", "Ga", "Ga", "P", "P", "P", "P", "P", "P", "P", "P", "Ga", "Ga", "Ga", "Ga", "Ga", "Ga", "Ga", "Ga", "P", "P", "P", "P", "P", "P", "P", "P", "Ga", "Ga", "Ga", "Ga", "Ga", "Ga", "Ga", "Ga", "P", "P", "P", "P", "P", "P", "P", "P", "Ga", "Ga", "Ga", "Ga", "Ga", "Ga", "Ga", "Ga", "P", "P", "P", "P", "P", "P", "P", "P", "Ga", "Ga", "Ga", "Ga", "Ga", "Ga", "Ga", "Ga", "P", "P", "P", "Pt", "Pt", "Pt", "Pt", "Pt", "Pt", "Pt", "P", "P", "P", "Pt", "Pt", "P", "P", "Pt", "Ga", "Pt", "Pt", "Pt", "Pt", "Pt", "Pt", "Pt", "Pt", "Ge", "Ge", "Ge", "Ge", "Ge", "Ge", "Ge", "Ge", "Ge", "Pt", "Pt", "Pt", "Pt", "Pt", "Pt", "Pt", "Pt", "Pt", "Pt", "Pt", "Pt", "Pt", "Pt", "Pt", "Pt", "Pt", "Pt", "Ge", "Ge", "Ge", "Ge", "Ge", "Ge", "Ge", "Ge", "Ge", "Pt", "Pt", "Pt", "Pt", "Pt", "Pt", "Pt", "Pt", "Pt", "Pt", "Pt", "Pt", "Pt", "Pt", "Pt", "Pt", "Pt", "Pt"], "cartesian_positions_angstrom": [[2.983, 7.85, -15.675], [-2.748, 7.208, -15.643], [0.354, 5.306, -15.424], [-5.888, 9.23, -15.673], [-3.439, 11.778, -15.378], [2.678, 12.442, -15.264], [-2.059, 2.923, -15.488], [0.055, 9.959, -15.301], [-0.534, 14.119, -15.002], [0.804, 7.545, -14.639], [0.338, 3.078, -14.392], [4.983, 8.585, -14.207], [-1.956, 8.903, -13.974], [-1.468, 6.046, -13.873], [4.459, 6.057, -13.524], [-6.59, 8.023, -13.606], [-2.038, 11.571, -13.281], [-4.15, 6.628, -13.645], [-4.397, 9.223, -13.27], [2.693, 11.857, -12.917], [-2.032, 3.438, -13.053], [3.03, 9.409, -13.012], [2.685, 3.999, -13.071], [0.649, 9.71, -12.908], [-0.915, 14.131, -12.587], [1.908, 6.496, -12.636], [-0.908, 1.224, -12.325], [0.308, 12.008, -12.078], [0.442, 3.776, -11.923], [4.164, 7.64, -11.637], [-2.338, 7.582, -11.851], [-3.49, 11.426, -11.34], [-3.459, 3.862, -11.239], [-1.321, 5.369, -11.13], [-1.466, 9.891, -11.128], [-6.027, 7.651, -11.208], [0.504, 8.851, -10.666], [-4.044, 9.2, -10.58], [0.563, 6.578, -10.646], [-4.034, 6.078, -10.662], [0.041, 13.598, -10.296], [4.032, 9.56, -10.19], [0.048, 2.04, -10.244], [4.073, 5.761, -10.217], [2.03, 9.542, -8.929], [2.075, 5.827, -8.922], [-1.817, 1.993, -8.796], [-1.797, 13.497, -8.809], [-5.705, 5.762, -8.886], [-2.259, 5.83, -8.874], [-5.718, 9.578, -8.847], [-2.164, 9.62, -8.82], [1.892, 11.502, -7.57], [1.899, 3.872, -7.569], [5.84, 7.733, -7.478], [-1.962, 3.921, -7.482], [-1.933, 7.71, -7.493], [-1.938, 11.551, -7.478], [1.999, 7.688, -7.474], [-5.793, 7.672, -7.453], [7.73, 7.707, -6.098], [-0.01, 3.874, -6.148], [-3.894, 3.841, -6.141], [-3.861, 7.707, -6.118], [-3.886, 11.574, -6.142], [3.909, 7.712, -6.116], [0.025, 7.704, -6.144], [0.002, 11.546, -6.14], [0.0, 1.927, -4.769], [0.0, 5.781, -4.769], [-3.854, 5.781, -4.769], [-3.854, 9.634, -4.769], [3.854, 5.781, -4.769], [3.854, 9.634, -4.769], [0.0, 9.634, -4.769], [0.0, 13.488, -4.769], [1.927, 13.488, -3.406], [1.927, 1.927, -3.406], [-1.927, 1.927, -3.406], [-1.927, 5.781, -3.406], [-1.927, 9.634, -3.406], [5.781, 5.781, -3.406], [1.927, 5.781, -3.406], [1.927, 9.634, -3.406], [-5.781, 7.708, -2.044], [1.927, 3.854, -2.044], [-1.927, 3.854, -2.044], [-1.927, 7.708, -2.044], [-1.927, 11.561, -2.044], [5.781, 7.708, -2.044], [1.927, 7.708, -2.044], [1.927, 11.561, -2.044], [-3.854, 3.854, -0.681], [-3.854, 7.708, -0.681], [7.708, 7.708, -0.681], [0.0, 3.854, -0.681], [0.0, 7.708, -0.681], [0.0, 11.561, -0.681], [-3.854, 11.561, -0.681], [3.854, 7.708, -0.681], [-3.854, 5.781, 0.681], [-3.854, 9.634, 0.681], [0.0, 1.927, 0.681], [0.0, 5.781, 0.681], [0.0, 9.634, 0.681], [0.0, 13.488, 0.681], [3.854, 5.781, 0.681], [3.854, 9.634, 0.681], [-1.927, 1.927, 2.044], [-1.927, 5.781, 2.044], [-5.781, 5.781, 2.044], [-5.781, 9.634, 2.044], [1.927, 5.781, 2.044], [1.927, 9.634, 2.044], [-1.927, 9.634, 2.044], [-1.927, 13.488, 2.044], [-1.927, 3.854, 3.406], [-1.927, 7.708, 3.406], [-5.781, 7.708, 3.406], [1.927, 3.854, 3.406], [1.927, 7.708, 3.406], [1.927, 11.561, 3.406], [-1.927, 11.561, 3.406], [5.781, 7.708, 3.406], [7.708, 7.708, 4.769], [0.0, 3.854, 4.769], [3.854, 11.561, 4.769], [-3.854, 7.708, 4.769], [-3.854, 11.561, 4.769], [3.854, 7.708, 4.769], [0.0, 7.708, 4.769], [0.0, 11.561, 4.769], [0.004, 1.921, 6.14], [-0.001, 5.779, 6.111], [-3.841, 5.778, 6.138], [-3.844, 9.633, 6.114], [3.847, 5.783, 6.139], [3.85, 9.633, 6.113], [-0.013, 9.64, 6.145], [-0.02, 13.487, 6.13], [5.764, 9.631, 7.476], [1.914, 13.442, 7.475], [-5.751, 9.63, 7.478], [1.942, 9.638, 7.492], [1.902, 5.814, 7.493], [-1.893, 5.811, 7.505], [-1.936, 13.468, 7.519], [-1.957, 9.64, 7.527], [-5.712, 7.666, 8.816], [-1.918, 3.852, 8.835], [1.988, 3.868, 8.833], [5.683, 7.714, 8.877], [1.936, 11.545, 8.882], [1.84, 7.733, 8.873], [-1.847, 7.715, 8.893], [-1.912, 11.567, 8.91], [0.006, 0.044, 9.989], [0.044, 3.851, 10.095], [-3.835, 3.933, 10.238], [0.018, 10.94, 10.193], [-3.756, 7.496, 10.231], [3.709, 7.652, 10.279], [0.006, 8.393, 10.341], [3.877, 3.982, 10.309], [-3.984, 9.524, 11.393], [-0.042, 1.82, 11.643], [4.078, 9.792, 11.834], [-3.691, 5.727, 11.913], [3.637, 5.855, 12.012], [0.057, 14.905, 12.387], [2.365, 8.366, 12.416], [2.375, 11.178, 12.661], [0.043, 4.17, 12.498], [-0.189, 12.146, 12.434], [-1.55, 5.828, 12.681], [5.829, 5.929, 12.511], [1.861, 13.45, 12.646], [-5.818, 9.467, 12.79], [-0.329, 7.789, 12.837], [-0.924, 10.093, 12.942], [1.406, 6.12, 12.82], [-1.753, 2.048, 13.116], [3.285, 3.707, 13.268], [-3.002, 9.404, 13.507], [-4.9, 7.22, 14.142], [0.722, 9.826, 14.496], [5.522, 7.295, 14.318], [-1.686, 4.675, 14.7], [3.646, 9.699, 14.668], [0.325, 2.582, 14.909], [2.578, 5.524, 14.752], [-3.385, 6.072, 15.651], [-2.769, 11.005, 15.682], [-0.843, 8.125, 15.414], [-1.906, 2.091, 15.865], [-5.852, 8.668, 15.862], [3.432, 7.538, 15.84], [2.07, 11.302, 15.907], [-0.541, 14.025, 15.836], [0.623, 4.787, 15.945], [-0.456, 11.59, 16.374], [-3.215, 8.591, 16.192], [-5.87, 5.998, 16.538], [1.85, 8.972, 17.024], [-0.712, 6.38, 17.163], [-3.344, 3.811, 16.911], [4.875, 5.632, 16.586], [2.593, 3.271, 16.631], [-0.351, 0.705, 17.196], [4.579, 8.61, 17.839], [2.179, 6.062, 17.577], [-0.605, 3.543, 17.744], [-0.41, 13.573, 18.424], [-2.895, 11.161, 18.343], [-5.362, 8.586, 18.298], [1.917, 11.488, 18.445], [-0.868, 9.138, 17.746], [-3.394, 6.402, 18.138], [-0.5, 11.19, 19.219], [-2.982, 8.714, 19.12], [-5.628, 6.178, 19.294], [5.68, 7.265, 19.572], [3.281, 4.905, 19.54], [0.91, 2.548, 19.382], [3.479, 10.006, 19.564], [0.796, 7.632, 18.961], [-1.907, 4.851, 19.337], [3.128, 7.412, 20.011], [0.762, 5.153, 19.958], [-1.677, 2.126, 20.022], [-2.027, 12.69, 20.786], [-4.524, 10.239, 20.618], [-7.248, 7.758, 20.337], [0.977, 9.616, 20.521], [-1.303, 7.219, 20.303], [-4.129, 4.667, 20.712], [0.757, 12.528, 21.155], [-1.814, 9.97, 21.076], [-4.225, 7.489, 21.106], [3.584, 9.432, 21.997], [1.34, 7.137, 22.09], [-1.41, 4.67, 21.75], [5.866, 7.519, 22.032], [3.208, 5.008, 22.105], [0.713, 2.55, 21.859]]}, "structure_relaxed_in_r2scan": {"lattice_angstrom": [[7.707, 7.707, 0.0], [-7.707, 7.707, 0.0], [-3.56, 0.77, 38.198]], "species": ["Ge", "Ge", "Ge", "Ge", "Ge", "Ge", "Ge", "Ge", "Ge", "Pt", "Pt", "Pt", "Pt", "Pt", "Ga", "Pt", "Pt", "Pt", "Ga", "Pt", "Pt", "Ga", "Pt", "Pt", "Pt", "Ga", "Ga", "Ga", "Ga", "Pt", "Ga", "P", "P", "Pt", "Pt", "Ga", "P", "Pt", "P", "Pt", "P", "P", "P", "P", "Ga", "Ga", "Ga", "Ga", "Ga", "Ga", "Ga", "Ga", "P", "P", "P", "P", "P", "P", "P", "P", "Ga", "Ga", "Ga", "Ga", "Ga", "Ga", "Ga", "Ga", "P", "P", "P", "P", "P", "P", "P", "P", "Ga", "Ga", "Ga", "Ga", "Ga", "Ga", "Ga", "Ga", "P", "P", "P", "P", "P", "P", "P", "P", "Ga", "Ga", "Ga", "Ga", "Ga", "Ga", "Ga", "Ga", "P", "P", "P", "P", "P", "P", "P", "P", "Ga", "Ga", "Ga", "Ga", "Ga", "Ga", "Ga", "Ga", "P", "P", "P", "P", "P", "P", "P", "P", "Ga", "Ga", "Ga", "Ga", "Ga", "Ga", "Ga", "Ga", "P", "P", "P", "P", "P", "P", "P", "P", "Ga", "Ga", "Ga", "Ga", "Ga", "Ga", "Ga", "Ga", "P", "P", "P", "P", "P", "P", "P", "P", "Ga", "Ga", "Ga", "Ga", "Ga", "Ga", "Ga", "Ga", "P", "P", "P", "Pt", "Pt", "Pt", "Pt", "Pt", "Pt", "Pt", "P", "P", "P", "Pt", "Pt", "P", "P", "Pt", "Ga", "Pt", "Pt", "Pt", "Pt", "Pt", "Pt", "Pt", "Pt", "Ge", "Ge", "Ge", "Ge", "Ge", "Ge", "Ge", "Ge", "Ge", "Pt", "Pt", "Pt", "Pt", "Pt", "Pt", "Pt", "Pt", "Pt", "Pt", "Pt", "Pt", "Pt", "Pt", "Pt", "Pt", "Pt", "Pt", "Ge", "Ge", "Ge", "Ge", "Ge", "Ge", "Ge", "Ge", "Ge", "Pt", "Pt", "Pt", "Pt", "Pt", "Pt", "Pt", "Pt", "Pt", "Pt", "Pt", "Pt", "Pt", "Pt", "Pt", "Pt", "Pt", "Pt"], "cartesian_positions_angstrom": [[3.039, 7.847, -15.72], [-2.676, 7.195, -15.615], [0.359, 5.285, -15.436], [-5.844, 9.23, -15.684], [-3.446, 11.82, -15.383], [2.682, 12.436, -15.264], [-2.038, 2.944, -15.476], [0.045, 9.886, -15.28], [-0.473, 14.078, -15.03], [0.862, 7.534, -14.726], [0.338, 3.041, -14.385], [5.014, 8.555, -14.195], [-1.952, 8.894, -13.921], [-1.415, 6.046, -13.874], [4.483, 6.083, -13.475], [-6.518, 8.007, -13.641], [-2.079, 11.573, -13.254], [-4.106, 6.599, -13.612], [-4.362, 9.254, -13.326], [2.686, 11.869, -12.897], [-2.076, 3.44, -13.057], [3.097, 9.448, -12.999], [2.7, 4.033, -13.076], [0.699, 9.587, -12.866], [-0.836, 14.114, -12.625], [1.874, 6.536, -12.673], [-0.838, 1.219, -12.37], [0.282, 11.941, -12.138], [0.442, 3.81, -11.963], [4.171, 7.652, -11.592], [-2.348, 7.564, -11.83], [-3.534, 11.427, -11.33], [-3.458, 3.862, -11.213], [-1.322, 5.349, -11.097], [-1.439, 9.917, -11.158], [-5.995, 7.554, -11.255], [0.47, 8.828, -10.605], [-4.062, 9.243, -10.612], [0.556, 6.591, -10.646], [-4.029, 6.063, -10.65], [0.036, 13.553, -10.286], [3.988, 9.578, -10.164], [0.004, 2.081, -10.256], [4.059, 5.753, -10.215], [2.003, 9.56, -8.892], [2.06, 5.819, -8.922], [-1.842, 1.994, -8.794], [-1.798, 13.491, -8.81], [-5.721, 5.768, -8.879], [-2.259, 5.837, -8.845], [-5.763, 9.584, -8.89], [-2.149, 9.617, -8.846], [1.886, 11.518, -7.556], [1.895, 3.864, -7.576], [5.834, 7.732, -7.482], [-1.966, 3.921, -7.469], [-1.932, 7.72, -7.493], [-1.942, 11.543, -7.485], [2.002, 7.685, -7.475], [-5.798, 7.685, -7.47], [7.727, 7.707, -6.104], [-0.005, 3.871, -6.147], [-3.9, 3.842, -6.135], [-3.868, 7.71, -6.12], [-3.892, 11.572, -6.148], [3.907, 7.71, -6.114], [0.031, 7.704, -6.14], [-0.009, 11.546, -6.136], [0.0, 1.927, -4.769], [0.0, 5.781, -4.769], [-3.854, 5.781, -4.769], [-3.854, 9.634, -4.769], [3.854, 5.781, -4.769], [3.854, 9.634, -4.769], [0.0, 9.634, -4.769], [0.0, 13.488, -4.769], [1.927, 13.488, -3.406], [1.927, 1.927, -3.406], [-1.927, 1.927, -3.406], [-1.927, 5.781, -3.406], [-1.927, 9.634, -3.406], [5.781, 5.781, -3.406], [1.927, 5.781, -3.406], [1.927, 9.634, -3.406], [-5.781, 7.708, -2.044], [1.927, 3.854, -2.044], [-1.927, 3.854, -2.044], [-1.927, 7.708, -2.044], [-1.927, 11.561, -2.044], [5.781, 7.708, -2.044], [1.927, 7.708, -2.044], [1.927, 11.561, -2.044], [-3.854, 3.854, -0.681], [-3.854, 7.708, -0.681], [7.708, 7.708, -0.681], [0.0, 3.854, -0.681], [0.0, 7.708, -0.681], [0.0, 11.561, -0.681], [-3.854, 11.561, -0.681], [3.854, 7.708, -0.681], [-3.854, 5.781, 0.681], [-3.854, 9.634, 0.681], [0.0, 1.927, 0.681], [0.0, 5.781, 0.681], [0.0, 9.634, 0.681], [0.0, 13.488, 0.681], [3.854, 5.781, 0.681], [3.854, 9.634, 0.681], [-1.927, 1.927, 2.044], [-1.927, 5.781, 2.044], [-5.781, 5.781, 2.044], [-5.781, 9.634, 2.044], [1.927, 5.781, 2.044], [1.927, 9.634, 2.044], [-1.927, 9.634, 2.044], [-1.927, 13.488, 2.044], [-1.927, 3.854, 3.406], [-1.927, 7.708, 3.406], [-5.781, 7.708, 3.406], [1.927, 3.854, 3.406], [1.927, 7.708, 3.406], [1.927, 11.561, 3.406], [-1.927, 11.561, 3.406], [5.781, 7.708, 3.406], [7.708, 7.708, 4.769], [0.0, 3.854, 4.769], [3.854, 11.561, 4.769], [-3.854, 7.708, 4.769], [-3.854, 11.561, 4.769], [3.854, 7.708, 4.769], [0.0, 7.708, 4.769], [0.0, 11.561, 4.769], [-0.001, 1.924, 6.138], [-0.002, 5.777, 6.115], [-3.839, 5.779, 6.139], [-3.84, 9.636, 6.112], [3.842, 5.787, 6.14], [3.847, 9.637, 6.118], [-0.012, 9.644, 6.146], [-0.017, 13.489, 6.133], [5.761, 9.654, 7.478], [1.918, 13.44, 7.472], [-5.753, 9.639, 7.464], [1.939, 9.648, 7.498], [1.898, 5.814, 7.494], [-1.894, 5.823, 7.507], [-1.942, 13.474, 7.512], [-1.958, 9.645, 7.53], [-5.713, 7.679, 8.79], [-1.921, 3.868, 8.852], [1.987, 3.865, 8.83], [5.675, 7.736, 8.87], [1.947, 11.558, 8.9], [1.83, 7.736, 8.872], [-1.844, 7.719, 8.896], [-1.925, 11.585, 8.907], [0.008, 0.071, 9.955], [0.047, 3.832, 10.096], [-3.823, 3.934, 10.268], [0.005, 10.943, 10.177], [-3.779, 7.49, 10.195], [3.71, 7.611, 10.24], [0.003, 8.404, 10.36], [3.861, 3.984, 10.302], [-3.979, 9.519, 11.372], [-0.025, 1.816, 11.644], [4.089, 9.859, 11.964], [-3.665, 5.761, 11.921], [3.642, 5.853, 11.991], [0.08, 14.886, 12.334], [2.399, 8.375, 12.364], [2.377, 11.229, 12.74], [0.13, 4.185, 12.505], [-0.187, 12.142, 12.434], [-1.514, 5.765, 12.72], [5.847, 5.934, 12.457], [1.898, 13.497, 12.631], [-5.778, 9.441, 12.783], [-0.339, 7.768, 12.849], [-0.892, 10.092, 12.998], [1.431, 6.143, 12.82], [-1.687, 2.121, 13.177], [3.352, 3.695, 13.301], [-2.97, 9.335, 13.465], [-4.818, 7.204, 14.188], [0.757, 9.818, 14.516], [5.56, 7.219, 14.305], [-1.61, 4.692, 14.791], [3.662, 9.654, 14.624], [0.418, 2.622, 14.908], [2.622, 5.566, 14.733], [-3.366, 6.014, 15.701], [-2.717, 10.937, 15.609], [-0.797, 8.059, 15.424], [-1.86, 2.12, 15.792], [-5.81, 8.683, 15.835], [3.524, 7.528, 15.87], [2.122, 11.262, 15.921], [-0.521, 14.015, 15.83], [0.708, 4.795, 15.951], [-0.45, 11.575, 16.345], [-3.195, 8.564, 16.208], [-5.873, 5.96, 16.511], [1.861, 8.904, 17.012], [-0.643, 6.345, 17.224], [-3.317, 3.731, 16.967], [4.904, 5.526, 16.588], [2.675, 3.252, 16.659], [-0.373, 0.735, 17.154], [4.602, 8.652, 17.856], [2.256, 6.034, 17.576], [-0.549, 3.543, 17.763], [-0.425, 13.586, 18.398], [-2.898, 11.151, 18.391], [-5.415, 8.525, 18.277], [1.882, 11.447, 18.43], [-0.861, 9.122, 17.743], [-3.364, 6.348, 18.158], [-0.524, 11.205, 19.208], [-3.015, 8.702, 19.036], [-5.676, 6.146, 19.236], [5.704, 7.286, 19.546], [3.251, 4.887, 19.589], [0.907, 2.504, 19.396], [3.448, 10.0, 19.56], [0.772, 7.607, 18.98], [-1.921, 4.779, 19.33], [3.12, 7.416, 19.986], [0.719, 5.22, 19.978], [-1.684, 2.148, 20.017], [-2.089, 12.716, 20.774], [-4.576, 10.225, 20.593], [-7.229, 7.721, 20.386], [0.944, 9.594, 20.503], [-1.406, 7.234, 20.342], [-4.2, 4.673, 20.679], [0.684, 12.509, 21.142], [-1.862, 9.986, 21.02], [-4.279, 7.493, 21.043], [3.506, 9.473, 21.995], [1.328, 7.164, 22.08], [-1.493, 4.679, 21.744], [5.82, 7.552, 21.999], [3.151, 4.978, 22.158], [0.676, 2.581, 21.886]]}}, {"contact_face": "(10-10)", "contact_strains_percent": [2.7, -3.4], "area_angstrom2": 118.8, "formula": "Ga73Ge40P64Pt80", "electron_barrier_eV": 1.45, "hole_barrier_eV": 0.79, "interface_energy_J_per_m2": 0.53, "rough_electron_barriers_at_the_semiconductors_upper_and_lower_faces_from_the_field_in_its_middle_eV": [1.75, 1.14], "k_mesh": [4, 2, 1], "largest_force_eV_per_angstrom": 0.056, "relaxation_settled": true, "thickest_mixed_layer_angstrom": 4.2, "contact_atoms": 120, "contact_atoms_over_3.6_angstrom_from_the_semiconductors": 67, "structure_from_the_learned_potential": {"lattice_angstrom": [[7.707, 0.0, 0.0], [0.0, 15.415, 0.0], [1.185, -2.007, 39.98]], "species": ["Ge", "Ge", "Ge", "Ge", "Ge", "Pt", "Ge", "Ge", "Pt", "Ge", "Ga", "Pt", "Pt", "Pt", "Pt", "Pt", "Pt", "Pt", "Pt", "Ge", "Ga", "Ga", "Pt", "Ge", "Pt", "Ga", "Ga", "Pt", "Pt", "Ga", "Pt", "Ga", "Pt", "Ga", "Pt", "P", "Pt", "Pt", "P", "P", "P", "P", "P", "P", "P", "Ga", "Ga", "Ga", "Ga", "Ga", "Ga", "Ga", "Ga", "P", "P", "P", "P", "P", "P", "P", "P", "Ga", "Ga", "Ga", "Ga", "Ga", "Ga", "Ga", "Ga", "P", "P", "P", "P", "P", "P", "P", "P", "Ga", "Ga", "Ga", "Ga", "Ga", "Ga", "Ga", "Ga", "P", "P", "P", "P", "P", "P", "P", "P", "Ga", "Ga", "Ga", "Ga", "Ga", "Ga", "Ga", "Ga", "P", "P", "P", "P", "P", "P", "P", "P", "Ga", "Ga", "Ga", "Ga", "Ga", "Ga", "Ga", "Ga", "P", "P", "P", "P", "P", "P", "P", "P", "Ga", "Ga", "Ga", "Ga", "Ga", "Ga", "Ga", "Ga", "P", "P", "P", "P", "P", "P", "P", "P", "Ga", "Ga", "Ga", "Ga", "Ga", "Ga", "Ga", "Ga", "P", "P", "P", "P", "P", "P", "P", "P", "Ga", "Ga", "Pt", "Ga", "Ga", "Pt", "Ga", "Ga", "Pt", "Pt", "Pt", "Ga", "Ge", "Pt", "Pt", "Ga", "Ge", "Ga", "Pt", "Pt", "Pt", "Pt", "Ge", "Pt", "Pt", "Ge", "Ge", "Pt", "Pt", "Pt", "Pt", "Pt", "Pt", "Pt", "Pt", "Ge", "Ge", "Ge", "Ge", "Ge", "Pt", "Pt", "Pt", "Pt", "Pt", "Ge", "Ge", "Ge", "Ge", "Ge", "Pt", "Pt", "Pt", "Pt", "Pt", "Pt", "Pt", "Pt", "Pt", "Pt", "Ge", "Ge", "Ge", "Ge", "Ge", "Pt", "Pt", "Pt", "Pt", "Pt", "Pt", "Pt", "Pt", "Pt", "Pt", "Ge", "Ge", "Ge", "Ge", "Ge", "Pt", "Pt", "Pt", "Pt", "Pt", "Pt", "Pt", "Pt", "Pt", "Pt", "Ge", "Ge", "Ge", "Ge", "Ge", "Pt", "Pt", "Pt", "Pt", "Pt"], "cartesian_positions_angstrom": [[1.338, 6.472, -16.068], [2.821, 3.316, -15.984], [0.564, 9.838, -15.713], [7.174, 12.746, -15.298], [5.392, 0.986, -15.73], [7.046, 3.024, -15.67], [4.74, 8.248, -15.242], [6.498, 5.358, -15.222], [3.992, 5.801, -15.292], [2.406, 14.902, -14.74], [4.468, 13.044, -15.231], [0.114, 0.467, -15.073], [2.967, 10.106, -15.098], [5.971, 10.422, -15.017], [4.063, 1.0, -13.619], [1.699, 6.252, -13.694], [8.319, 13.697, -13.447], [2.895, 3.569, -13.57], [5.838, 6.944, -13.489], [0.969, 2.004, -13.324], [2.184, 11.762, -13.336], [5.359, 3.103, -13.569], [3.96, 13.742, -12.936], [1.892, 8.664, -13.401], [7.501, 4.166, -13.132], [6.116, 15.164, -12.935], [5.79, 11.632, -12.838], [4.249, 9.141, -12.588], [7.284, 9.221, -12.665], [3.741, 6.748, -12.027], [0.434, 0.279, -11.571], [7.619, 6.926, -11.672], [3.784, 11.561, -11.395], [2.933, 0.23, -11.43], [0.224, 11.719, -11.606], [3.687, 3.897, -11.293], [5.658, 5.262, -11.131], [1.822, 5.35, -11.105], [7.62, 4.022, -10.833], [0.101, 13.657, -10.37], [3.92, 9.57, -10.314], [3.837, 13.593, -10.313], [-0.004, 9.748, -10.412], [-0.004, 1.966, -10.075], [3.77, 2.031, -10.096], [5.846, 13.547, -9.012], [1.932, 9.56, -9.057], [5.831, 9.65, -8.965], [1.917, 13.469, -8.895], [5.668, 5.778, -8.832], [5.743, 1.929, -8.778], [1.938, 5.754, -8.791], [1.893, 1.982, -8.674], [5.8, 7.727, -7.538], [5.803, 11.592, -7.589], [1.929, 7.716, -7.537], [1.941, 11.492, -7.584], [5.753, 3.88, -7.445], [5.774, 15.39, -7.499], [1.929, 15.386, -7.47], [1.916, 3.903, -7.373], [3.868, 11.564, -6.19], [3.855, -0.01, -6.126], [3.855, 3.859, -6.067], [3.864, 7.712, -6.136], [0.016, 11.562, -6.184], [-0.004, -0.005, -6.13], [-0.031, 3.865, -6.076], [0.008, 7.701, -6.128], [3.854, 13.488, -4.769], [3.854, 1.927, -4.769], [3.854, 5.781, -4.769], [3.854, 9.634, -4.769], [0.0, 13.488, -4.769], [0.0, 1.927, -4.769], [0.0, 5.781, -4.769], [0.0, 9.634, -4.769], [5.781, 9.634, -3.406], [5.781, 13.488, -3.406], [5.781, 1.927, -3.406], [5.781, 5.781, -3.406], [1.927, 9.634, -3.406], [1.927, 13.488, -3.406], [1.927, 1.927, -3.406], [1.927, 5.781, -3.406], [5.781, 11.561, -2.044], [5.781, 0.0, -2.044], [5.781, 3.854, -2.044], [5.781, 7.708, -2.044], [1.927, 11.561, -2.044], [1.927, 0.0, -2.044], [1.927, 3.854, -2.044], [1.927, 7.708, -2.044], [0.0, 7.708, -0.681], [0.0, 11.561, -0.681], [0.0, 0.0, -0.681], [0.0, 3.854, -0.681], [3.854, 7.708, -0.681], [3.854, 11.561, -0.681], [3.854, 0.0, -0.681], [3.854, 3.854, -0.681], [0.0, 9.634, 0.681], [0.0, 13.488, 0.681], [0.0, 1.927, 0.681], [0.0, 5.781, 0.681], [3.854, 9.634, 0.681], [3.854, 13.488, 0.681], [3.854, 1.927, 0.681], [3.854, 5.781, 0.681], [1.927, 5.781, 2.044], [1.927, 9.634, 2.044], [1.927, 13.488, 2.044], [1.927, 1.927, 2.044], [5.781, 5.781, 2.044], [5.781, 9.634, 2.044], [5.781, 13.488, 2.044], [5.781, 1.927, 2.044], [1.927, 7.708, 3.406], [1.927, 11.561, 3.406], [1.927, 0.0, 3.406], [1.927, 3.854, 3.406], [5.781, 7.708, 3.406], [5.781, 11.561, 3.406], [5.781, 0.0, 3.406], [5.781, 3.854, 3.406], [3.854, 3.854, 4.769], [3.854, 7.708, 4.769], [3.854, 11.561, 4.769], [3.854, 0.0, 4.769], [7.708, 3.854, 4.769], [7.708, 7.708, 4.769], [7.708, 11.561, 4.769], [7.708, 0.0, 4.769], [3.861, 5.773, 6.132], [3.846, 9.642, 6.151], [3.868, 13.476, 6.114], [3.853, 1.928, 6.103], [7.703, 5.782, 6.115], [7.698, 9.638, 6.135], [7.714, 13.484, 6.132], [7.701, 1.928, 6.112], [1.932, 1.916, 7.464], [5.766, 1.89, 7.476], [1.953, 13.521, 7.484], [1.915, 5.802, 7.484], [5.8, 5.763, 7.511], [5.784, 13.485, 7.508], [5.787, 9.636, 7.532], [1.901, 9.638, 7.526], [1.9, 3.853, 8.817], [2.001, 0.021, 8.831], [5.786, 3.813, 8.851], [5.681, 15.389, 8.848], [1.888, 11.615, 8.84], [5.839, 7.68, 8.898], [1.942, 7.696, 8.86], [5.758, 11.561, 8.974], [7.677, 15.413, 10.058], [3.837, 4.047, 10.156], [3.857, 0.379, 10.204], [0.012, 3.543, 10.22], [3.856, 7.71, 10.311], [0.057, 7.693, 10.252], [3.75, 11.561, 10.285], [0.155, 11.988, 10.452], [6.321, 10.01, 10.795], [3.443, 13.479, 11.795], [3.857, 5.739, 11.947], [6.248, 6.526, 11.824], [0.987, 9.357, 11.764], [2.986, 2.496, 11.952], [7.707, 1.702, 11.906], [1.438, 6.432, 11.932], [5.281, 1.309, 11.903], [2.101, 0.225, 12.032], [3.618, 9.656, 11.929], [0.285, 13.907, 12.074], [1.706, 11.55, 12.587], [-0.059, 4.476, 12.537], [5.642, 13.658, 12.746], [4.939, 7.819, 13.682], [5.197, 3.573, 13.08], [5.902, 10.109, 13.163], [2.205, 4.209, 13.472], [4.252, 11.888, 13.963], [5.631, 0.284, 14.138], [1.442, 1.947, 14.333], [7.113, 12.158, 14.237], [2.523, 6.397, 14.517], [2.678, 14.557, 14.303], [7.461, 6.719, 14.217], [0.466, 9.461, 14.213], [0.335, 15.152, 14.875], [2.928, 9.012, 14.496], [5.234, 5.508, 14.623], [6.834, 2.774, 14.761], [1.858, 12.257, 14.985], [0.443, 1.296, 16.995], [1.71, 13.98, 16.963], [6.78, 4.608, 16.458], [4.586, 7.548, 16.546], [3.308, 10.662, 16.369], [2.865, 2.573, 16.232], [4.263, 15.023, 16.183], [1.242, 5.798, 16.509], [6.886, 8.43, 16.052], [5.606, 11.8, 16.166], [6.594, 14.121, 16.596], [0.45, 11.115, 16.735], [5.33, 1.94, 16.553], [3.785, 4.857, 16.518], [1.671, 8.314, 16.677], [3.026, 0.827, 17.978], [4.198, 13.056, 17.809], [1.417, 3.762, 17.993], [7.137, 6.915, 18.077], [5.729, 9.831, 17.681], [0.135, 14.919, 18.698], [2.024, 11.934, 18.433], [6.762, 2.951, 18.425], [4.987, 5.856, 18.459], [3.479, 8.904, 18.333], [4.161, 3.325, 18.827], [5.336, 15.267, 19.143], [2.377, 6.362, 18.745], [0.431, 9.419, 19.043], [6.502, 12.056, 19.016], [1.038, 1.597, 19.906], [2.344, 14.17, 19.924], [7.302, 4.871, 20.152], [5.573, 8.224, 20.207], [3.962, 10.904, 19.917], [3.653, 1.303, 20.352], [4.823, 13.263, 20.49], [2.153, 4.266, 20.354], [0.449, 7.301, 20.371], [6.723, 10.423, 20.826], [6.019, 2.226, 20.674], [7.238, 13.982, 20.888], [4.359, 5.441, 20.768], [2.674, 8.451, 20.593], [1.23, 11.655, 20.706], [3.789, 3.095, 22.279], [5.233, 15.25, 22.414], [2.084, 6.308, 22.414], [0.962, 9.522, 22.632], [7.267, 12.286, 23.109], [6.103, 4.236, 22.344], [7.572, 0.798, 21.98], [4.369, 7.412, 22.324], [3.16, 10.43, 22.208], [1.928, 13.412, 22.414], [2.414, 0.427, 22.305], [4.26, 12.532, 22.88], [0.834, 3.331, 22.368], [6.844, 6.683, 22.429], [5.478, 9.608, 22.795]]}, "structure_relaxed_in_r2scan": {"lattice_angstrom": [[7.707, 0.0, 0.0], [0.0, 15.415, 0.0], [1.084, -2.0, 39.987]], "species": ["Ge", "Ge", "Ge", "Ge", "Ge", "Pt", "Ge", "Ge", "Pt", "Ge", "Ga", "Pt", "Pt", "Pt", "Pt", "Pt", "Pt", "Pt", "Pt", "Ge", "Ga", "Ga", "Pt", "Ge", "Pt", "Ga", "Ga", "Pt", "Pt", "Ga", "Pt", "Ga", "Pt", "Ga", "Pt", "P", "Pt", "Pt", "P", "P", "P", "P", "P", "P", "P", "Ga", "Ga", "Ga", "Ga", "Ga", "Ga", "Ga", "Ga", "P", "P", "P", "P", "P", "P", "P", "P", "Ga", "Ga", "Ga", "Ga", "Ga", "Ga", "Ga", "Ga", "P", "P", "P", "P", "P", "P", "P", "P", "Ga", "Ga", "Ga", "Ga", "Ga", "Ga", "Ga", "Ga", "P", "P", "P", "P", "P", "P", "P", "P", "Ga", "Ga", "Ga", "Ga", "Ga", "Ga", "Ga", "Ga", "P", "P", "P", "P", "P", "P", "P", "P", "Ga", "Ga", "Ga", "Ga", "Ga", "Ga", "Ga", "Ga", "P", "P", "P", "P", "P", "P", "P", "P", "Ga", "Ga", "Ga", "Ga", "Ga", "Ga", "Ga", "Ga", "P", "P", "P", "P", "P", "P", "P", "P", "Ga", "Ga", "Ga", "Ga", "Ga", "Ga", "Ga", "Ga", "P", "P", "P", "P", "P", "P", "P", "P", "Ga", "Ga", "Pt", "Ga", "Ga", "Pt", "Ga", "Ga", "Pt", "Pt", "Pt", "Ga", "Ge", "Pt", "Pt", "Ga", "Ge", "Ga", "Pt", "Pt", "Pt", "Pt", "Ge", "Pt", "Pt", "Ge", "Ge", "Pt", "Pt", "Pt", "Pt", "Pt", "Pt", "Pt", "Pt", "Ge", "Ge", "Ge", "Ge", "Ge", "Pt", "Pt", "Pt", "Pt", "Pt", "Ge", "Ge", "Ge", "Ge", "Ge", "Pt", "Pt", "Pt", "Pt", "Pt", "Pt", "Pt", "Pt", "Pt", "Pt", "Ge", "Ge", "Ge", "Ge", "Ge", "Pt", "Pt", "Pt", "Pt", "Pt", "Pt", "Pt", "Pt", "Pt", "Pt", "Ge", "Ge", "Ge", "Ge", "Ge", "Pt", "Pt", "Pt", "Pt", "Pt", "Pt", "Pt", "Pt", "Pt", "Pt", "Ge", "Ge", "Ge", "Ge", "Ge", "Pt", "Pt", "Pt", "Pt", "Pt"], "cartesian_positions_angstrom": [[1.443, 6.524, -16.045], [2.947, 3.372, -15.996], [0.668, 9.954, -15.78], [7.282, 12.771, -15.27], [5.448, 0.989, -15.736], [7.186, 3.098, -15.665], [4.854, 8.319, -15.137], [6.469, 5.383, -15.221], [3.994, 5.842, -15.312], [2.467, 14.941, -14.735], [4.472, 13.02, -15.282], [0.171, 0.52, -15.041], [3.034, 10.142, -15.083], [6.082, 10.49, -15.098], [4.173, 0.992, -13.595], [1.752, 6.241, -13.672], [8.422, 13.736, -13.421], [2.979, 3.554, -13.561], [5.799, 6.901, -13.459], [1.03, 2.046, -13.316], [2.232, 11.763, -13.323], [5.442, 3.128, -13.585], [4.019, 13.718, -12.947], [1.852, 8.675, -13.406], [7.56, 4.201, -13.097], [6.194, 15.082, -13.004], [5.773, 11.579, -12.869], [4.181, 9.099, -12.573], [7.24, 9.253, -12.711], [3.722, 6.679, -12.022], [0.434, 0.296, -11.557], [7.608, 6.923, -11.72], [3.802, 11.534, -11.362], [2.936, 0.212, -11.506], [0.2, 11.748, -11.598], [3.608, 3.898, -11.266], [5.599, 5.186, -11.159], [1.756, 5.351, -11.068], [7.57, 4.022, -10.792], [0.082, 13.683, -10.364], [3.872, 9.526, -10.303], [3.846, 13.579, -10.325], [-0.044, 9.755, -10.443], [-0.046, 1.968, -10.056], [3.739, 2.019, -10.114], [5.835, 13.546, -9.012], [1.879, 9.579, -9.062], [5.808, 9.645, -8.983], [1.918, 13.494, -8.911], [5.718, 5.743, -8.855], [5.698, 1.936, -8.773], [1.881, 5.778, -8.759], [1.873, 1.973, -8.678], [5.798, 7.717, -7.56], [5.794, 11.588, -7.602], [1.913, 7.745, -7.521], [1.927, 11.513, -7.598], [5.746, 3.87, -7.43], [5.759, 15.391, -7.499], [1.918, 15.389, -7.465], [1.91, 3.897, -7.37], [3.86, 11.562, -6.199], [3.847, -0.011, -6.122], [3.847, 3.861, -6.061], [3.864, 7.709, -6.144], [0.006, 11.563, -6.191], [-0.018, -0.006, -6.128], [-0.035, 3.861, -6.071], [-0.006, 7.698, -6.127], [3.854, 13.488, -4.769], [3.854, 1.927, -4.769], [3.854, 5.781, -4.769], [3.854, 9.634, -4.769], [0.0, 13.488, -4.769], [0.0, 1.927, -4.769], [0.0, 5.781, -4.769], [0.0, 9.634, -4.769], [5.781, 9.634, -3.406], [5.781, 13.488, -3.406], [5.781, 1.927, -3.406], [5.781, 5.781, -3.406], [1.927, 9.634, -3.406], [1.927, 13.488, -3.406], [1.927, 1.927, -3.406], [1.927, 5.781, -3.406], [5.781, 11.561, -2.044], [5.781, 0.0, -2.044], [5.781, 3.854, -2.044], [5.781, 7.708, -2.044], [1.927, 11.561, -2.044], [1.927, 0.0, -2.044], [1.927, 3.854, -2.044], [1.927, 7.708, -2.044], [0.0, 7.708, -0.681], [0.0, 11.561, -0.681], [0.0, 0.0, -0.681], [0.0, 3.854, -0.681], [3.854, 7.708, -0.681], [3.854, 11.561, -0.681], [3.854, 0.0, -0.681], [3.854, 3.854, -0.681], [0.0, 9.634, 0.681], [0.0, 13.488, 0.681], [0.0, 1.927, 0.681], [0.0, 5.781, 0.681], [3.854, 9.634, 0.681], [3.854, 13.488, 0.681], [3.854, 1.927, 0.681], [3.854, 5.781, 0.681], [1.927, 5.781, 2.044], [1.927, 9.634, 2.044], [1.927, 13.488, 2.044], [1.927, 1.927, 2.044], [5.781, 5.781, 2.044], [5.781, 9.634, 2.044], [5.781, 13.488, 2.044], [5.781, 1.927, 2.044], [1.927, 7.708, 3.406], [1.927, 11.561, 3.406], [1.927, 0.0, 3.406], [1.927, 3.854, 3.406], [5.781, 7.708, 3.406], [5.781, 11.561, 3.406], [5.781, 0.0, 3.406], [5.781, 3.854, 3.406], [3.854, 3.854, 4.769], [3.854, 7.708, 4.769], [3.854, 11.561, 4.769], [3.854, 0.0, 4.769], [7.708, 3.854, 4.769], [7.708, 7.708, 4.769], [7.708, 11.561, 4.769], [7.708, 0.0, 4.769], [3.862, 5.771, 6.142], [3.838, 9.639, 6.161], [3.87, 13.472, 6.117], [3.855, 1.932, 6.123], [7.694, 5.777, 6.123], [7.679, 9.636, 6.13], [7.7, 13.481, 6.125], [7.702, 1.929, 6.13], [1.933, 1.929, 7.489], [5.769, 1.901, 7.506], [1.943, 13.519, 7.452], [1.905, 5.777, 7.479], [5.796, 5.75, 7.532], [5.78, 13.472, 7.508], [5.781, 9.632, 7.542], [1.874, 9.62, 7.509], [1.892, 3.856, 8.86], [1.993, -0.001, 8.816], [5.778, 3.82, 8.913], [5.708, 15.362, 8.841], [1.835, 11.615, 8.794], [5.853, 7.682, 8.912], [1.935, 7.674, 8.836], [5.701, 11.553, 8.998], [7.688, 15.402, 10.045], [3.813, 4.052, 10.229], [3.88, 0.379, 10.171], [0.013, 3.548, 10.285], [3.85, 7.698, 10.244], [0.074, 7.624, 10.268], [3.671, 11.512, 10.26], [0.188, 12.018, 10.464], [6.446, 10.004, 10.7], [3.447, 13.451, 11.784], [3.845, 5.842, 11.928], [6.291, 6.383, 11.834], [1.048, 9.335, 11.703], [2.993, 2.362, 11.97], [7.74, 1.664, 11.915], [1.408, 6.445, 12.061], [5.308, 1.375, 11.839], [2.093, 0.124, 11.95], [3.61, 9.606, 11.907], [0.243, 13.906, 12.102], [1.752, 11.521, 12.612], [-0.043, 4.395, 12.664], [5.598, 13.722, 12.8], [5.018, 7.917, 13.58], [5.084, 3.659, 13.099], [6.037, 10.146, 13.069], [2.354, 4.166, 13.433], [4.316, 11.849, 13.906], [5.543, 0.416, 14.135], [1.431, 1.94, 14.352], [7.126, 12.151, 14.206], [2.589, 6.351, 14.526], [2.718, 14.632, 14.319], [7.499, 6.731, 14.236], [0.619, 9.402, 14.147], [0.294, 15.124, 14.644], [3.11, 9.086, 14.555], [5.191, 5.608, 14.638], [6.82, 2.78, 14.694], [1.907, 12.292, 14.965], [0.458, 1.338, 17.003], [1.752, 14.033, 16.951], [6.786, 4.627, 16.386], [4.9, 7.514, 16.432], [3.351, 10.773, 16.384], [2.78, 2.636, 16.274], [4.286, 15.062, 16.204], [1.255, 5.788, 16.478], [7.14, 8.581, 16.176], [5.659, 11.852, 16.179], [6.669, 14.246, 16.492], [0.434, 11.128, 16.65], [5.303, 2.081, 16.521], [3.798, 4.881, 16.612], [1.906, 8.279, 16.602], [3.071, 0.854, 17.966], [4.254, 13.093, 17.796], [1.325, 3.771, 18.033], [7.228, 6.882, 18.117], [5.726, 9.863, 17.699], [0.078, 14.889, 18.649], [1.996, 11.939, 18.37], [6.692, 2.969, 18.427], [5.042, 5.895, 18.49], [3.618, 8.708, 18.329], [4.1, 3.306, 18.9], [5.305, 15.23, 19.232], [2.324, 6.345, 18.751], [0.566, 9.461, 18.934], [6.448, 12.009, 19.12], [0.999, 1.522, 19.858], [2.35, 14.212, 19.865], [7.201, 4.854, 20.209], [5.51, 8.108, 20.182], [3.825, 10.872, 19.759], [3.627, 1.284, 20.366], [4.812, 13.2, 20.533], [2.077, 4.267, 20.37], [0.409, 7.313, 20.422], [6.812, 10.248, 20.762], [6.014, 2.212, 20.68], [7.255, 13.99, 20.898], [4.275, 5.459, 20.739], [2.626, 8.444, 20.587], [1.206, 11.723, 20.652], [3.736, 3.134, 22.249], [5.255, 15.329, 22.408], [2.014, 6.335, 22.435], [1.004, 9.672, 22.588], [7.232, 12.288, 23.168], [6.022, 4.279, 22.365], [7.584, 0.845, 22.005], [4.308, 7.41, 22.34], [3.224, 10.523, 22.139], [1.869, 13.447, 22.386], [2.414, 0.462, 22.32], [4.247, 12.639, 22.912], [0.801, 3.413, 22.441], [6.783, 6.694, 22.503], [5.489, 9.573, 22.74]]}}], "notes_on_the_results": {"notes": ["in all of its cells the two crystals have mixed, so the interface isn't abrupt: the barrier there is that of the mixed layer found, and not of the contact's own crystal and face, and the interface energy includes the heat of that reaction, as far as this thin cell and short search let it go", "the search could add or remove atoms at the chemical potentials given, as if from a reservoir, and the interface energy includes what that gained; had the two crystals been their only source, with pure elements left over, the same cells would give 0.86 J/m², or less if those elements reacted in turn"]}, "run_times": ["structure search with the learned potential PET-MAD, 2 runs (245 to 257 atoms): 795 to 1,389 s each on 16 vCPUs (AMD EPYC, Intel Xeon).", "r²SCAN relaxation in our DFT code, 2 runs (245 to 257 atoms): 829 to 842 s each on 60 vCPUs (AMD EPYC, Intel Xeon).", "r²SCAN single point in our DFT code (245 atoms): 1,309 s on 60 vCPUs (AMD EPYC).", "r²SCAN single point in our DFT code (257 atoms): 289 s on 60 vCPUs (AMD EPYC)."]}